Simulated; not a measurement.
{"formula": "InF3", "space_group": "Pnma", "property": "refractive index and optical absorption", "method": {"name": "r²SCAN by independent particles, moved to HSE06's gap, without excitons, local fields, phonons or spin–orbit coupling", "program": "dft", "known_error": "In our tests on 54 crystals with direct gaps over 1.2 eV, it missed the refractive index measured below the gap by 3% on average, while Abbe numbers were about a quarter too high, and absorption near the edge was often only half the measured."}, "notes": ["The onsets rest on HSE06's gap, which is too narrow in such halides, and leave out excitons, which lower a real edge and so take back part of that error. In our tests on five, that gap lay from 1.5 eV under the measured edge of absorption to 0.3 above it.", "The remaining notes are on the crystal's structure and ground state.", "The gap of a halide in r²SCAN is typically 25 to 35% too narrow, by our tests."], "structure": {"cell": {"a": 5.738, "b": 7.929, "c": 5.443}, "sites": [["In", "4a", 0, 0, 0], ["F", "4c", 0.025, 0.25, 0.1111], ["F", "8d", 0.1962, 0.0551, 0.69]], "relaxed_in": "r²SCAN", "starting_structure": "a calculated one from the Alexandria database"}, "values": {"refractive_index_at_long_wavelengths": 1.45, "electronic_permittivity": 2.1, "refractive_index_at_589_nm": 1.46, "birefringence_at_long_wavelengths": 0.001, "birefringence_at_589_nm": 0.001, "abbe_number": 72, "onset_of_direct_absorption_at_1_per_μm_eV": 6.79, "onset_above_band_gap_eV": 0.37, "onset_of_direct_absorption_at_10_per_μm_eV": 7.22, "direct_absorption_at_589_nm_per_μm": 0, "efficiency_of_an_ideal_solar_cell_0.5_μm_thick_by_direct_absorption_percent": 0.0}, "measured": ["Measured on InF3 (R-3c): refractive index 1.453 (at 589 nm, only one index listed).", "Measured on InF3 (R-3c): refractive index 1.453 (at 589 nm)."], "ground_state": {"method": "r²SCAN", "program": "dft", "energy_above_hull_meV_per_atom": 0, "magnetic_order": "none"}, "notes_on_the_results": {"notes": ["Every transition is moved up by 1.26 eV, which makes the least direct gap 6.43 eV, as in HSE06. That is also its band gap, to within 0.02 eV.", "The transition across r²SCAN's least direct gap, at Γ, is forbidden or nearly so: its Kane energy 2|p|²/m is under 0.01 eV. The first transition at that point whose mean Kane energy is 1 eV or more lies 0.37 eV higher.", "Direct absorption that is under 1 per μm, but can still matter in a thick piece, begins at the least direct gap of 6.43 eV.", "The polarisations' onsets lie close together: their spread, from where one reaches 1 per μm to where all do, is 0.05 eV.", "Up to 13 eV, the mean ε₂, smoothed by 0.1 eV, has a peak of 1.3 at 10.1 eV."]}, "run_times": {"this_property": ["HSE06 single point with band energies (16 atoms, 24 k-points, bands at 6 k-points): 17 s on 16 vCPUs (AMD EPYC).", "r²SCAN single point with independent-particle optics (16 atoms, 72 k-points, 36-point k-mesh for the optics, 120 bands, k·p interpolation between the k-points): 61 s on 4 vCPUs (AMD EPYC).", "r²SCAN single point with independent-particle optics (16 atoms, 72 k-points, 1 k-point for the optics, 33 empty bands): 14 s on 4 vCPUs (AMD EPYC).", "Together these used 9.5 vCPU-minutes."]}}